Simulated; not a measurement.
{"formula": "Y5RhAu2", "space_group": "Pbam", "property": "optical response and colour of a metal", "method": {"name": "r²SCAN", "program": "dft", "known_error": "In our tests on 21 metals, its reflectance near 633 nm missed the measured one by 4 percentage points in the median, but by 19 to 28 in copper, TiN and AuAl₂, and in an earlier test by 38 in VN."}, "notes": ["The spectrum is that of independent particles, without local fields or spin–orbit coupling. The free electrons' damping isn't calculated, but taken as 0.1 eV. The transitions between bands are smeared by 0.1 eV, and their lifetimes, which would smooth peaks and dips, are left out.", "A reflectance is a flat surface's at normal incidence, and the colour is that of its mirror reflection in daylight. They and ε are means over polarisations. The film is free-standing and has that mean ε, and the sunlight is AM1.5G. The sphere is far smaller than the wavelength, and a value for a range is a mean over photon energy.", "r²SCAN puts the filled d bands of Au too high, so any transitions from them begin too low, in a true metal by some tenths of an eV.", "The lowest plasmon is taken as the first energy at which ε₁ rises through zero with an ε₂ under 2, or under 5 if that zero is sharp. The strongest peak of energy loss can lie far higher. Over 8 eV ε₁ often grazes zero, so the plasmon can be many eV wide, and another zero could have counted. Its energy hasn't been tested against measurement."], "structure": {"cell": {"a": 7.34, "b": 11.593, "c": 4.746}, "sites": [["Y", "2a", 0, 0, 0], ["Y", "4g", 0.153, 0.2962, 0], ["Y", "4h", 0.182, 0.5871, 0.5], ["Rh", "2c", 0, 0.5, 0], ["Au", "4h", 0.0674, 0.8383, 0.5]], "relaxed_in": "r²SCAN", "starting_structure": "a calculated one from the Alexandria database"}, "values": {"unscreened_plasma_energy_of_free_electrons_eV": 2.17, "least_unscreened_plasma_energy_over_polarisations_eV": 1.7, "polarisation_of_plasmon_and_onset": "along c", "lowest_plasmon_eV": 12.15, "interband_onset_eV": null, "reflectance_percent": {"450 nm": 39, "550 nm": 49, "633 nm": 54, "650 nm": 54}, "permittivity_at_633_nm": {"ε1": -3.4, "ε2": 15}, "interband_ε2": {"0.5 eV": 78, "0.75 eV": 46, "1 eV": 32, "1.25 eV": 22, "1.5 eV": 21, "2 eV": 14, "3 eV": 8.5, "5 eV": 7.1}, "plasmonic_quality_−ε1/ε2_at_633_nm": 0.23, "colour_CIELAB": {"L*": 75, "a*": 1, "b*": 10, "C*": 10}, "sunlight_absorbed_by_an_opaque_piece_percent": 45, "daylight_through_a_10_nm_film_percent": 36, "width_of_hyperbolic_range_eV": 0.0, "absorption_of_a_small_sphere_in_water_um2_per_um3": {"400 to 700 nm": 23, "700 to 1350 nm": 6.8}, "mean_interband_ε2_from_800_to_2500_nm": 36}, "ground_state": {"method": "r²SCAN", "program": "dft", "energy_above_hull_meV_per_atom": 19, "magnetic_order": "none"}, "notes_on_the_results": {"notes": ["The free electrons' plasma energy is 2.17 eV (1.9 along a, 1.7 along b and 2.8 along c). The plasmon is given for light polarised along c, where the crystal conducts best. That polarisation's ε₁ first rises through zero at 2.34 eV, but with an ε₂ of 7.3 that is too damped to count as a plasmon. The lowest zero that is sharp, or has little loss, is the plasmon at 12.15 eV.", "For light polarised along c, the ε₂ of the transitions between bands is already over 1 at 0.3 eV, the lowest energy that is looked at, so no onset is given. A clear window, in which it stays under 1 just above the plasmon, is looked for only where the plasmon lies under 5 eV.", "At 633 nm, by axis, ε is 0.75 + 17i along a, −7.9 + 18i along b and −3.0 + 9.3i along c. Depending on the polarisation, it reflects 50% along a, 62% along b and 49% along c, a contrast of 13 points.", "The absorption of a small sphere of it in water has no strong, clear peak between 0.5 and 5 eV, but rises to 60 μm² per μm³ by 5 eV. The sphere's plasmon needs ε₁ near −3.5 and a small ε₂.", "From 3.69 eV to 5.57 eV, ε₁ is negative for one polarisation and positive for another, and that is the widest of several such stretches. But to count as hyperbolic it has to be larger in size than ε₂ in both, and no such range is 0.05 eV wide. Within that stretch it comes nearest at 4.44 eV, where ε is −1.2 + 6.8i along a, −0.70 + 7.4i along b and 1.3 + 7.0i along c."]}, "run_times": {"this_property": ["r²SCAN single point with independent-particle optics (16 atoms, 150 k-points, 75-point k-mesh for the optics, 284 bands, k·p interpolation between the k-points): 6.1 min on 4 vCPUs (Intel Xeon)."]}}